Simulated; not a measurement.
{"formula": "CuMg14NiO16", "space_group": "P4/mmm", "property": "magnetic ground state among collinear orders", "method": {"name": "r²SCAN+U (U = 2.4 eV on Ni)", "program": "dft", "known_error": "On oxides and halides with a U in our tests, it told rightly whether a magnet has a net moment or is an antiferromagnet in 158 of 184, missed measured ordered moments by 0.3 μB on average, and gave an order to 10 of 11 that really have none. Its competing phases and elements may have used any of our builds. Put on one zero, their energies agreed within 0.13 meV per atom in nine of ten, but about one magnetic run in fifty ended in another state."}, "notes": ["The moments are spins alone, and a site's is that within a sphere whose radius is about 0.4 of its atom's shortest bond.", "A label such as O5 counts that element's sites, in the structure's order.", "r²SCAN binds monovalent Cu in oxides too weakly against divalent Cu and the metal, by about 0.1 eV for each Cu atom in our test against measurement. So it makes Cu₂O unstable against CuO and Cu, though the real one is stable."], "caution": "Some of these results are doubtful; see the notes after them.", "values": {"magnetic_order": "antiferromagnetic", "kind_of_order_is_decided_in_this_method": true, "net_moment_μB_per_formula_unit": 0.0, "site_moments_μB": {"Cu": [0.6, -0.6], "Ni": [1.67, -1.67], "O5": [0.08, -0.08, 0.0], "O6": [0.04, -0.04]}, "list_of_orders": [{"order": "the ground state's order (spins opposed in all of the Cu–Cu pairs at 4.20 Å, all of the Ni–Ni pairs at 4.20 Å and all of the Cu–Ni pairs at 5.95 Å)", "energy_meV_per_magnetic_atom": -31}, {"order": "spins opposed in all of the Cu–Cu pairs at 4.20 Å, all of the Ni–Ni pairs at 4.20 Å and none of the Cu–Ni pairs at 5.95 Å", "energy_meV_per_magnetic_atom": -29}, {"order": "Cu opposed to Ni (spins opposed in none of the Cu–Cu pairs at 4.20 Å, none of the Ni–Ni pairs at 4.20 Å and all of the Cu–Ni pairs at 5.95 Å)", "energy_meV_per_magnetic_atom": -3.1}, {"order": "parallel spins", "energy_meV_per_magnetic_atom": 0}]}, "structure": {"cell": {"a": 8.416, "c": 4.196}, "sites": [["Cu", "1a", 0, 0, 0], ["Mg", "2f", 0, 0.5, 0], ["Mg", "4j", 0.25, 0.25, 0], ["Mg", "4m", 0.2496, 0, 0.5], ["Mg", "4o", 0.251, 0.5, 0.5], ["Ni", "1c", 0.5, 0.5, 0], ["O", "1b", 0, 0, 0.5], ["O", "1d", 0.5, 0.5, 0.5], ["O", "2e", 0, 0.5, 0.5], ["O", "4k", 0.2498, 0.2498, 0.5], ["O", "4l", 0.2527, 0, 0], ["O", "4n", 0.2491, 0.5, 0]], "relaxed_in": "r²SCAN+U (U = 2.4 eV on Ni)", "starting_structure": "a calculated one from the Materials Project"}, "ground_state": {"method": "r²SCAN+U", "program": "dft", "energy_above_hull_meV_per_atom": 17}, "notes_on_the_results": {"notes": ["By their coarse meshes of k-points, the list's energies can be several meV off.", "Spins are opposed in all of the Cu–Cu pairs at 4.20 Å and in all of the Ni–Ni pairs at 4.20 Å. The pairs that O bridges at over 140° are Cu–O–Cu at 4.20 Å (180°), all opposed; and Ni–O–Ni at 4.20 Å (180°), all opposed.", "This is the lowest state found from 18 collinear starts. The list's distances and energies, per Cu or Ni atom, are from rougher runs with fewer k-points, on one structure close to the final one. With the two compared states relaxed and with the full k-points, this state lies 28 meV per Cu or Ni atom below parallel spins. The list leaves out further states, from −1.6 up.", "Parallel spins weren't found with it split alike, so the difference between the two isn't a coupling of spins alone.", "A distortion to a lower symmetry strains the crystal by up to 0.8% and shifts atoms by up to 0.07 Å, which is averaged out in the structure that is given. Before that averaging, Cu has 6 O (2 at 2.04, 2 at 2.10 and 2 at 2.21 Å); Ni has 6 O (2 at 2.07, 2 at 2.10 and 2 at 2.15 Å).", "The crystal has moments on Cu, which has no U, and in our tests on such compounds the gap in r²SCAN+U was typically a third of HSE06's."]}}